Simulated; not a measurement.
{"formula": "MnSb2S4", "space_group": "C2/m", "property": "electronic permittivity and Born charges", "method": {"name": "HSE06 perturbation theory, with the ions held, on the structure from r²SCAN+rVV10, in its magnetic order and averaged over that order's domains", "program": "dft", "known_error": "In our tests of HSE06 on 15 magnetic insulators, beside four in which it gave no value or didn't finish, the electronic permittivity was typically 6% from the measured one, and no crystal's mean error was much over 10%, except in two compounds of Eu, whose values were 20 and 51% too high, but no tested crystal was made of layers or chains."}, "notes": ["The indices and the reflectance, at normal incidence, hold well below the gap and above the vibrations, and the polarisability is by Clausius and Mossotti's relation. A single permittivity is a mean over directions, and the single index and the reflectance follow from the mean electronic permittivity. The principal indices are listed lowest first, and the birefringence is their spread.", "Tensors have x along a and y in the plane of a and b, and a Born tensor is that of the atom at its site's listed position, with a row for each direction of the field. An element's sites are numbered in the structure's order.", "The structure's stability wasn't tested in HSE06.", "The values leave out spin–orbit coupling.", "The remaining notes are on the crystal's structure and ground state.", "A crystal with this formula and space group has been made, but this one began from another, predicted structure, and needn't have the same arrangement of atoms.", "A non-collinear magnetic order, of which none was calculated, may be lower.", "Without a U, the gap in r²SCAN+rVV10 of a compound with moments on an open d shell can be several times too narrow.", "r²SCAN+rVV10 can choose the wrong magnetic order, or give one to a crystal that really has none."], "caution": "Some of these results are doubtful; see the notes after them.", "structure": {"cell": {"a": 12.422, "b": 3.788, "c": 7.92, "beta": 108.21}, "sites": [["Mn", "2a", 0, 0, 0], ["Sb", "4i", 0.2446, 0, 0.7578], ["S", "4i", 0.136, 0, 0.3152], ["S", "4i", 0.3776, 0, 0.0659]], "relaxed_in": "r²SCAN+rVV10", "starting_structure": "a guess, made by putting other elements into another crystal's structure, and relaxing or resizing it with learned potentials"}, "values": {"electronic_permittivity": 7.41, "refractive_index": 2.72, "principal_refractive_indices": [2.416, 2.705, 3.01], "birefringence": 0.594, "reflectance_below_the_gap": 0.214, "electronic_polarisability_Å3_per_formula_unit": 28.8, "electronic_permittivity_tensor": [[6.59, 0, -0.74], [0, 9.06, 0], [-0.74, 0, 6.56]], "born_charges_e": [{"site": "Mn", "mean": 2.6, "tensor": [[3.64, 0, 0.91], [0, 2.77, 0], [0.64, 0, 1.38]]}, {"site": "Sb", "mean": 3.73, "tensor": [[2.33, 0, -1.12], [0, 5.3, 0], [-0.95, 0, 3.56]]}, {"site": "S1", "mean": -2.52, "tensor": [[-1.68, 0, 0.06], [0, -3.85, 0], [0.43, 0, -2.02]]}, {"site": "S2", "mean": -2.51, "tensor": [[-2.48, 0, 0.61], [0, -2.84, 0], [0.2, 0, -2.22]]}]}, "ground_state": {"method": "r²SCAN+rVV10", "program": "dft", "energy_above_hull_meV_per_atom": 13, "magnetic_order": "antiferromagnetic"}, "notes_on_the_results": {"notes": ["Where the gap without exact exchange is narrow or closed, as it is here, HSE06's electronic permittivity can be far off.", "The remaining notes are on the crystal's structure and ground state.", "Another structure of this formula, a measured one (COD 9011491) in space group Pnma, lies 11 meV per atom below the crystal."]}, "run_times": {"this_property": ["HSE06 single point (14 atoms, 36 k-points, spin-polarised): 40 s on 16 vCPUs (Intel Xeon).", "HSE06 DFPT permittivity and Born charges with their ground state (14 atoms, 36 k-points, further k-points of its own for the field's response, spin-polarised): 12 min on 32 vCPUs (Intel Xeon).", "Together these used 6.7 vCPU-hours."]}}